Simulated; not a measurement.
{"formula": "Ba2AgAuAs2", "space_group": "P-6m2", "property": "plasma frequency and Fermi velocity", "method": {"name": "r²SCAN+rVV10", "program": "The DFT code and BoltzTraP2 26.3.1", "known_error": "In our tests on 28 metals, its plasma frequencies missed the measured ones by 13% in the median and were mostly too high, most of all in the magnets Fe and FeSn, at 1.7 and 2.6 times the measured."}, "caution": "Some of these results are doubtful; see the notes after them.", "values": {"plasma_frequency_eV": null, "rms_fermi_velocity_1e5_m_per_s": null, "resistivity_times_mean_free_path_1e-16_ohm_m2": null}, "structure": {"cell": {"a": 4.578, "c": 8.975}, "sites": [["Ba", "2g", 0, 0, 0.2506], ["Ag", "1c", "1/3", "2/3", 0], ["Au", "1f", "2/3", "1/3", 0.5], ["As", "1d", "1/3", "2/3", 0.5], ["As", "1e", "2/3", "1/3", 0]], "relaxed_in": "r²SCAN+rVV10", "starting_structure": "a calculated one from the Open Quantum Materials Database"}, "ground_state": {"method": "r²SCAN+rVV10", "program": "dft", "energy_above_hull_meV_per_atom": 1, "magnetic_order": "none"}, "notes_on_the_results": {"notes": ["BoltzTraP2 interpolated the bands from 640 irreducible k-points. The sums over the Fermi surface are at 300 K, without spin–orbit coupling. The plasma frequency is Drude's, unscreened. All electrons are taken to have one mean free path λ, which isn't calculated. Correlations that make electrons heavier are left out. The figures below failed a check, so they are only a guide, and aren't given as values.", "The plasma frequency is 0.77 eV in the ab plane and 0.23 along c, with a root mean square of 0.64. The root-mean-square velocity is 5.04 × 10⁵ m/s. On their own k-mesh, these sums have 0.017 states per eV and atom at the Fermi level.", "The resistivity times λ is 492 × 10⁻¹⁶ Ω m² in the ab plane and 2700 along c, with a harmonic mean of 676. A product of over 999 isn't given as a value, since it is only rough, and the k-mesh's noise can make it far too low.", "With under 0.02 states per eV and atom at the Fermi level the sums are unsure, since the k-meshes may miss or misjudge such small pockets of carriers."]}, "run_times": {"this_property": ["r²SCAN+rVV10 single point with band energies, 2 runs (6 atoms, 405 k-points): 23 s (bands at 56 k-points) and 31 s (bands at 120 k-points) on 4 vCPUs (AMD EPYC).", "r²SCAN+rVV10 single point with band energies, 5 runs (6 atoms, 405 k-points): from 12 s (bands at 264 k-points) to 17 s (bands at 640 k-points) on 16 vCPUs (AMD EPYC), summing to 67 s.", "BoltzTraP2, band interpolation and Boltzmann transport, 4 runs (6 atoms, 6 bands): from 3 s (120 irreducible k-points) to 7 s (640 irreducible k-points) on 4 vCPUs (AMD EPYC), summing to 18 s.", "Together these used 23 vCPU-minutes."]}}